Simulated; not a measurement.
{"formula": "Na3ReO5", "space_group": "P3_121", "property": "large polarons", "method": {"name": "r²SCAN, by Fröhlich's model and Feynman's solution of it, from the band masses, the Born charges and the vibrations at Γ", "program": "dft", "known_error": "In our tests on six simple semiconductors and halides, the electrons' coupling lay within 20% of the value that follows from measurements in five (listed by Devreese, arXiv:cond-mat/0004497) and was half of it in CuCl (whose measured phonon we took from memory), and holes, edges of d or f bands and compounds of Pb, Bi or Po weren't tested."}, "notes": ["Spin–orbit coupling is left out. Where an edge is made of the levels of Re, other than s levels, it can change that carrier's mass severalfold, and the other values change with the mass.", "Masses are in electron masses, at the polar phonons' energy from each band edge, and α is the Fröhlich coupling. The model leaves out short-range forces, which can trap a carrier whatever its α.", "Here k is in the reciprocal vectors of the cell that is given.", "The remaining notes are on the crystal's structure and ground state.", "A measured crystal that otherwise matches it is reported with a distortion to a lower symmetry, which the calculated one lacks.", "The gap in r²SCAN is typically 20 to 30% too narrow, by our tests."], "values": {"electron_frohlich_coupling": 11.7, "electron_polaron_binding_meV": null, "electron_polaron_mass_m_e": null, "hole_frohlich_coupling": 23.3, "hole_polaron_binding_meV": null, "hole_polaron_mass_m_e": null, "mean_longitudinal_polar_phonon_meV": 40}, "structure": {"cell": {"a": 5.492, "c": 13.563}, "sites": [["Na", "3a", 0.2772, 0, "1/3"], ["Na", "6c", 0.0755, 0.3771, 0.9175], ["Re", "3b", 0.3773, 0, "5/6"], ["O", "3b", 0.7003, 0, "5/6"], ["O", "6c", 0.1605, 0.8372, 0.9405], ["O", "6c", 0.1675, 0.6609, 0.7705]], "relaxed_in": "r²SCAN", "starting_structure": "a measured one from the Crystallography Open Database"}, "ground_state": {"method": "r²SCAN", "program": "dft", "energy_above_hull_meV_per_atom": 0, "magnetic_order": "none"}, "notes_on_the_results": {"notes": ["ε∞ is 3.00 and ε₀ is 10.2, and 1/ε∞ − 1/ε₀, as a mean over directions, is 0.234. The longitudinal polar modes that screen most lie between 12 and 106 meV. One mean stands for them only roughly.", "Electrons, at M: the conductivity mass is 7.4, and α uses ⟨√m⟩² = 6.1. Summed over the polar modes, α is 11.74, and with a mean phonon of 40 meV the length √(ħ/2mω) is 4.0 Å. The polaron is bound by 700 meV, and its mass is 2100. By direction and band, the masses run from about 3.8 to 18 or more, so one mass stands for them only roughly. The polaron's binding and mass count as no value, since so strongly coupled a carrier may well trap itself and hop, which a large polaron's model doesn't describe.", "Holes, at a point near k = (0.03, 0.25, 0.44): the conductivity mass is 26, and α uses ⟨√m⟩² = 26. Summed over the polar modes, α is 23.31, and with a mean phonon of 41 meV the length √(ħ/2mω) is 1.9 Å. The polaron is bound by 2500 meV, and its mass is 230000. With the band's anisotropy, the coupling adds to the polaron's mass, to first order, as α = 33.52 would in a round band. By direction and band, the masses run from about 8.2 to 110 or more, so one mass stands for them only roughly. The polaron's binding and mass count as no value, since so strongly coupled a carrier may well trap itself and hop, which a large polaron's model doesn't describe.", "Each band within 0.12 eV of an edge is calculated out to 0.4 Å⁻¹ from it, and interpolated smoothly between the calculated directions. The conductivity mass is from the carriers' mean squared speed in those bands, by Boltzmann's weights. Their kT is set to two fifths of the phonons' energy, so that a parabolic band's current would be carried at that energy.", "For the coupling and the range of masses, a band is taken as a parabola in each direction, which understates α and the polaron's mass where it flattens further out. Where it doesn't reach the phonons' energy, the parabola is fitted where it comes nearest to that, and is rough. In the coupling, a split-off band counts by its Boltzmann factor at 300 K, or is left out if it's over 0.04 eV away and flat in some direction. A polaron's mass is the conductivity mass times the factor that Feynman's whole solution gives for the ellipsoid that best fits its band.", "The remaining notes are on the crystal's structure and ground state.", "The crystal's relaxation began in space group P3_1 with 27 atoms in the primitive cell, and ended within 0.03 Å of the higher symmetry of space group P3_121."]}, "run_times": {"this_property": ["r²SCAN DFPT Γ-point phonons, permittivity and Born charges with their ground state (27 atoms, 50 k-points, further k-points of its own for the field's response): 56 s on 16 vCPUs (AMD EPYC).", "r²SCAN single point with band energies, 2 runs (27 atoms, 36 k-points): 36 s (bands at 189 k-points) and 1.9 min (bands at 393 k-points) on 16 vCPUs.", "r²SCAN single point with band energies (27 atoms, 36 k-points, bands at 1 k-point): 20 s on 4 vCPUs (Intel Xeon).", "Together these used 55 vCPU-minutes."]}}